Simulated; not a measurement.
{"formula": "YMnF5", "space_group": "C2/c", "property": "dielectric response", "method": {"name": "r²SCAN+U (U = 1.7 eV on Mn) finite displacements for the vibrations and the Born charges, by forces and Berry phases, and HSE06 perturbation theory for the electronic permittivity, at 0 K, in its magnetic order", "program": "dft", "known_error": "In our tests of this method on magnetic insulators in which HSE06 gave a value, most of them with a U, the electronic permittivity was typically 5% from the measured one (12 crystals, whose mean errors reached 10%), and the static one typically 7% (15, many measured at room temperature, whose mean errors reached 21%)."}, "notes": ["Perturbation theory here doesn't take r²SCAN with spin, so the electronic permittivity is HSE06's, on the same structure.", "The indices and the reflectance, at normal incidence, hold well below the gap and above the vibrations, and the polarisability is by Clausius and Mossotti's relation. A single permittivity is a mean over directions, and the single index and the reflectance follow from the mean electronic permittivity. The principal indices are listed lowest first, and the birefringence is their spread.", "Tensors have x along a and y in the plane of a and b, and a Born tensor is that of the atom at its site's listed position, with a row for each direction of the field. An element's sites are numbered in the structure's order.", "The listed frequencies are harmonic, at Γ and transverse, with each degenerate set given once. Stability away from Γ wasn't calculated.", "The remaining notes are on the crystal's structure and ground state.", "In our tests on five chlorides and bromides, the gap in r²SCAN with a U was up to 1.5 eV too narrow. We have tested no fluoride, whose gap may be several eV too narrow.", "r²SCAN+U can choose the wrong magnetic order, or give one to a crystal that really has none."], "structure": {"cell": {"a": 9.132, "b": 6.852, "c": 7.591, "beta": 113.96}, "sites": [["Y", "4e", 0, 0.4493, 0.25], ["Mn", "4a", 0, 0, 0], ["F", "4e", 0, 0.1238, 0.25], ["F", "8f", 0.009, 0.3187, 0.963], ["F", "8f", 0.245, 0.0287, 0.6288]], "relaxed_in": "r²SCAN+U (U = 1.7 eV on Mn)", "starting_structure": "a calculated one from the Alexandria database"}, "values": {"static_permittivity": 8.45, "electronic_permittivity": 2.1, "ionic_permittivity": 6.35, "refractive_index": 1.45, "principal_refractive_indices": [1.443, 1.447, 1.46], "birefringence": 0.017, "reflectance_below_the_gap": 0.034, "electronic_polarisability_Å3_per_formula_unit": 6.96, "static_permittivity_tensor": [[6.32, 0, -1.65], [0, 9.56, 0], [-1.65, 0, 9.48]], "electronic_permittivity_tensor": [[2.12, 0, 0.02], [0, 2.09, 0], [0.02, 0, 2.09]], "born_charges_e": [{"site": "Y", "mean": 3.59, "tensor": [[3.74, 0, 0.04], [0, 3.38, 0], [0.06, 0, 3.64]]}, {"site": "Mn", "mean": 2.4, "tensor": [[2.45, -0.22, 0.17], [-0.22, 2.5, 0.3], [0.15, 0.22, 2.24]]}, {"site": "F1", "mean": -1.18, "tensor": [[-0.77, 0, 0.29], [0, -1.46, 0], [0.29, 0, -1.31]]}, {"site": "F2", "mean": -1.21, "tensor": [[-0.78, -0.12, 0.3], [-0.07, -1.5, 0.19], [0.3, 0.23, -1.33]]}, {"site": "F3", "mean": -1.2, "tensor": [[-1.92, -0.13, -0.55], [-0.09, -0.71, -0.01], [-0.55, -0.04, -0.96]]}], "infrared_active_frequencies_cm-1": [88, 91, 99, 113, 122, 153, 177, 183, 190, 201, 211, 218, 255, 281, 296, 331, 340, 410, 458, 464, 524], "permittivity_that_each_adds": [0.15, 0.32, 1.2, 1.24, 0.35, 0.14, 0.18, 0.32, 0.04, 0.35, 0.4, 0.09, 0.05, 0.0, 0.02, 0.43, 0.53, 0.0, 0.13, 0.39, 0.01], "other_optical_frequencies_cm-1": [47, 58, 82, 126, 155, 163, 176, 184, 222, 230, 262, 267, 351, 353, 389, 411, 528, 530], "highest_polar_longitudinal_frequency_cm-1": 612}, "ground_state": {"method": "r²SCAN+U", "program": "dft", "energy_above_hull_meV_per_atom": 70, "magnetic_order": "antiferromagnetic"}, "notes_on_the_results": {"notes": ["Of the 6.35 that the ions add to the mean permittivity, 1.24 comes from the vibration at 113 cm⁻¹ (kinetic energy 84% F and 10% Mn), 1.20 from that at 99 cm⁻¹ (74% F and 24% Y) and 0.53 from that at 340 cm⁻¹ (75% F and 21% Y). The lowest vibration that adds 0.1 or more is at 88 cm⁻¹ (84% F), and adds 0.15. The polar vibrations' mean frequency, weighted by what each adds and taken over inverse squares, is 133 cm⁻¹.", "The lowest optical vibration's kinetic energy is 99% F, and the highest one's 93% F.", "The structure's symmetry forbids piezoelectricity.", "For comparison, the crystal was relaxed again and calculated wholly in PBEsol, with a U of 3.9 eV on Mn. Its volume there is 0.3% smaller. Its gap on the k-mesh is then 4.45 eV. That gives a mean electronic permittivity of 2.29 and a static one of 9.10, with the lowest vibration at 52 cm⁻¹. That relaxation, and any run in PBEsol with phonons or Berry phases, count in this record's times, but not in its values."]}, "run_times": {"this_property": ["r²SCAN+U finite-difference Γ-point phonons with their ground state (14 atoms, 48 k-points, spin-polarised): 3.4 min on 16 vCPUs (Intel Xeon).", "r²SCAN+U single point with Berry-phase polarisation, 22 runs (14 atoms, 48 k-points, spin-polarised): 27 to 46 s each on 4 vCPUs, summing to 14 min.", "HSE06 single point (14 atoms, 15 k-points, spin-polarised): 16 s on 16 vCPUs (AMD EPYC).", "HSE06 DFPT permittivity and Born charges with their ground state (14 atoms, 15 k-points, further k-points of its own for the field's response, spin-polarised): 3.2 min on 16 vCPUs (AMD EPYC).", "PBEsol+U single point (14 atoms, 48 k-points, spin-polarised): 11 s on 4 vCPUs (AMD EPYC).", "PBEsol+U single point (14 atoms, 192 k-points, spin-polarised): 14 s on 16 vCPUs (AMD EPYC).", "PBEsol+U relaxation (14 atoms, 48 k-points, spin-polarised, 5 steps): 11 s on 16 vCPUs (AMD EPYC).", "PBEsol+U single point with band energies, 2 runs (14 atoms, 192 k-points, spin-polarised): 15 s (bands at 36 k-points) and 21 s (bands at 169 k-points) on 16 vCPUs (AMD EPYC).", "PBEsol+U DFPT Γ-point phonons, permittivity and Born charges with their ground state (14 atoms, 48 k-points, further k-points of its own for the field's response, spin-polarised): 67 s on 16 vCPUs (AMD EPYC).", "Together these used 3.3 vCPU-hours."]}}